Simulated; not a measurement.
{"formula": "W3Mo5", "space_group": "Cmmm", "property": "electric field gradients and quadrupole couplings", "method": {"name": "r²SCAN", "program": "dft", "known_error": "In our tests on 74 crystals, 83 quadrupole couplings of various elements lay typically 10% from the measured ones, and within 25% four times in five, though small ones can be far off."}, "notes": ["Spin–orbit coupling is left out, which can move the gradients at and beside W. In our tests it moved some heavy elements' by next to nothing, and Bi's in Bi₂Se₃ by over half."], "caution": "Some of these results are doubtful; see the notes after them.", "structure": {"cell": {"a": 6.311, "b": 8.935, "c": 4.467}, "sites": [["W", "2a", 0, 0, 0], ["W", "4j", 0, 0.2493, 0.5], ["Mo", "2b", 0.5, 0, 0], ["Mo", "4e", 0.25, 0.25, 0], ["Mo", "4h", 0.2503, 0, 0.5]], "relaxed_in": "r²SCAN", "starting_structure": "a calculated one from the Alexandria database"}, "values": {"sites": null}, "ground_state": {"method": "r²SCAN", "program": "dft", "energy_above_hull_meV_per_atom": 2, "magnetic_order": "none"}, "notes_on_the_results": {"notes": ["The gradients are for atoms at rest. Vzz is the tensor's principal value of largest size, in 10²¹ V/m², and η its asymmetry. C_Q is the size of eQVzz/h, for ⁹⁵Mo, which has spin 5/2 and Q = −22 mb (Stone, IAEA, INDC(NDS)-0833, 2021). A site's number counts its element's sites in the structure's order. None is given as a value, since a gradient at Mo didn't settle.", "The gradient at Mo1 didn't settle, since its Vzz of about −0.22 changes by 0.12 on a coarser mesh of k-points.", "At Mo2, Vzz = +1.24 towards a neighbouring Mo and η = 0.22, so ⁹⁵Mo has C_Q = 0.658 MHz and its highest NQR line at 0.195 MHz. A coarser mesh of k-points changes it by 10%.", "At Mo3, Vzz = +0.79 along c and η = 0.84, so ⁹⁵Mo has C_Q = 0.418 MHz and its highest NQR line at 0.113 MHz. A coarser mesh of k-points changes it by 12%.", "By Löwdin's projections, Mo2's d orbitals hold 5.29 electrons, and dxy + dx²−y² − (dxz + dyz)/2 − dz² is +0.02, with z along the axis of Vzz; Mo3's d orbitals hold 5.30 electrons, and dxy + dx²−y² − (dxz + dyz)/2 − dz² is +0.02, with z along the axis of Vzz. These counts move charge from anions to cations, so they compare only between sites with like neighbours, and to about 0.03 electron. A positive imbalance makes Vzz more positive, but uneven p orbitals, which aren't counted, often outweigh it.", "Vzz at other sites: W1 −0.59, W2 −0.70. Vzz at W is unsure, since it changes much with the k-points.", "At another element's site that isn't called unsure, a coarser mesh of k-points may change the gradient by up to a quarter, or by 0.04 × 10²¹ V/m² where it is small."]}, "run_times": {"this_property": ["r²SCAN single point with electric field gradients, 2 runs (8 atoms): 12 s (1,400 k-points) and 24 s (3,042 k-points) on 16 vCPUs (AMD EPYC).", "r²SCAN single point (8 atoms, 672 k-points): 65 s on 4 vCPUs (Intel Xeon).", "Together these used 14 vCPU-minutes."]}}